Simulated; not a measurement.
{"formula": "SrGe3S4", "space_group": "Pm", "property": "elastic stiffness", "method": {"name": "r²SCAN, from the stresses under strains of about 1% with the atoms relaxed, at 0 K", "program": "dft", "known_error": "In our tests of r²SCAN on semiconductors and insulators without moments, the bulk modulus was typically 6% from the measured one (167 crystals), and the shear modulus 4%, mostly too high (57)."}, "notes": ["The constants are the independent ones, in Voigt's notation, with x along a and y in the plane of a and b.", "The first three moduli are a polycrystal's, as Hill's means of Reuss's and Voigt's bounds, and they give the sound speeds and the Debye temperature. The hydrostatic bulk modulus is a single crystal's, in the limit of zero pressure. The minimum conductivity is Cahill's estimate of what vibrations alone would carry in the same solid fully disordered, at high temperature, and isn't the crystal's.", "An elastically stable crystal can still have unstable vibrations."], "values": {"bulk_modulus_GPa": 40.0, "shear_modulus_GPa": 26.1, "young_modulus_GPa": 64.3, "poisson_ratio": 0.23, "elastically_stable": true, "elastic_constants_GPa": {"C11": 56.6, "C12": 37.5, "C13": 19.8, "C22": 85.7, "C23": 17.0, "C33": 76.9, "C44": 31.8, "C55": 20.5, "C66": 41.3, "C15": 6.2, "C25": -2.5, "C35": 3.1, "C46": -0.3}, "density_g_per_cm3": 4.02, "hydrostatic_bulk_modulus_GPa": 39.1, "bulk_modulus_bounds_GPa": [39.1, 40.9], "shear_modulus_bounds_GPa": [23.8, 28.4], "universal_anisotropy_index": 1.0, "bulk_over_shear_modulus": 1.53, "young_moduli_along_x_y_z_GPa": [35.9, 58.4, 69.6], "linear_compressibilities_along_x_y_z_per_TPa": [12.0, 4.48, 9.1], "longitudinal_sound_speed_km_per_s": 4.31, "transverse_sound_speed_km_per_s": 2.55, "mean_sound_speed_km_per_s": 2.82, "debye_temperature_K": 298, "minimum_lattice_thermal_conductivity_W_per_m_K": 0.66}, "structure": {"cell": {"a": 4.3, "b": 3.817, "c": 10.921, "beta": 91.49}, "sites": [["Sr", "1a", 0, 0, 0], ["Ge", "1a", 0.1774, 0, 0.5161], ["Ge", "1b", 0.5338, 0.5, 0.7159], ["Ge", "1b", 0.7737, 0.5, 0.2359], ["S", "1a", 0.4273, 0, 0.2316], ["S", "1a", 0.9023, 0, 0.7154], ["S", "1b", 0.4946, 0.5, 0.9287], ["S", "1b", 0.8477, 0.5, 0.4481]], "relaxed_in": "r²SCAN", "starting_structure": "a calculated one from the Open Quantum Materials Database"}, "ground_state": {"method": "r²SCAN", "program": "dft", "energy_above_hull_meV_per_atom": 103, "magnetic_order": "none"}, "notes_on_the_results": {"notes": ["The remaining notes are on the crystal's structure and ground state.", "At its size, the gap in r²SCAN is typically 20 to 40% too narrow, by our tests, and can be under half the real one."]}, "run_times": {"this_property": ["r²SCAN relaxation in a fixed cell for the elastic constants, 9 runs (8 atoms, 100 k-points): from 12 s (5 steps) to 19 s (8 steps) on 16 vCPUs (AMD EPYC), summing to 2.3 min."]}}